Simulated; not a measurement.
{"formula": "Mg5Zn4Ga", "space_group": "P4/mmm", "property": "plasma frequency and Fermi velocity", "method": {"name": "r²SCAN", "program": "The DFT code and BoltzTraP2 26.3.1", "known_error": "In our tests on 28 metals, its plasma frequencies missed the measured ones by 13% in the median and were mostly too high, most of all in the magnets Fe and FeSn, at 1.7 and 2.6 times the measured."}, "notes": ["BoltzTraP2 interpolated the bands from 5046 irreducible k-points. The sums over the Fermi surface are at 300 K, without spin–orbit coupling. The plasma frequency is Drude's, unscreened. All electrons are taken to have one mean free path λ, which isn't calculated. Correlations that make electrons heavier are left out."], "structure": {"cell": {"a": 3.25, "c": 16.689}, "sites": [["Mg", "1a", 0, 0, 0], ["Mg", "2g", 0, 0, 0.198], ["Mg", "2g", 0, 0, 0.3953], ["Zn", "2h", 0.5, 0.5, 0.0995], ["Zn", "2h", 0.5, 0.5, 0.2957], ["Ga", "1d", 0.5, 0.5, 0.5]], "relaxed_in": "r²SCAN", "starting_structure": "a calculated one from the Alexandria database"}, "values": {"plasma_frequency_eV": 8.31, "rms_fermi_velocity_1e5_m_per_s": 12.6, "resistivity_times_mean_free_path_1e-16_ohm_m2": 9.4, "lowest_plasma_frequency_eV": 8.0, "highest_plasma_frequency_eV": 8.45, "resistivity_times_mean_free_path_along_best_axis_1e-16_ohm_m2": 9.12, "resistivity_times_mean_free_path_along_worst_axis_1e-16_ohm_m2": 10.0}, "ground_state": {"method": "r²SCAN", "program": "dft", "energy_above_hull_meV_per_atom": 71, "magnetic_order": "none"}, "notes_on_the_results": {"notes": ["The plasma frequency is 8.45 eV in the ab plane and 8.00 along c, with a root mean square of 8.31. On their own k-mesh, these sums have 0.29 states per eV and atom at the Fermi level.", "The resistivity times λ is 9.12 × 10⁻¹⁶ Ω m² in the ab plane and 10.0 along c, with a harmonic mean of 9.40."]}, "run_times": {"this_property": ["r²SCAN single point with band energies (10 atoms, 288 k-points, bands at 56 k-points): 19 s on 4 vCPUs (AMD EPYC).", "r²SCAN single point with band energies, 15 runs (10 atoms, 288 k-points): from 9 s (bands at 128 k-points) to 24 s (bands at 982 k-points) on 16 vCPUs (AMD EPYC), summing to 4.2 min.", "BoltzTraP2, band interpolation and Boltzmann transport, 5 runs (10 atoms, 8 bands): from 15 s (304 irreducible k-points) to 35 s (1,965 irreducible k-points) on 4 vCPUs, summing to 1.8 min.", "BoltzTraP2, band interpolation and Boltzmann transport (10 atoms, 8 bands, 5,046 irreducible k-points): 2.2 min on 32 vCPUs (AMD EPYC).", "Together these used 2.4 vCPU-hours."]}}